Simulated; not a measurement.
{"formula": "Zr3O3N2", "space_group": "Cmcm", "property": "point defect", "of": {"defect": "interstitial N"}, "method": {"name": "HSE06 supercell at one k-point, with the atoms held where r²SCAN left them after a search in PBEsol, and corrected for its size", "program": "VASP 6.6.1, with our DFT code for the band gap and the permittivities, and pydefect 0.10.1 for the correction"}, "notes": ["Charges from +3 to −3 were calculated, in a supercell of 80 atoms whose images lie 10.6 Å apart. There, at one mean-value k-point, away from Γ, VASP relaxed 35 defect structures with PBEsol, and then, with r²SCAN, the best at each charge that the defect held. A relaxation stops, often at its first step in the second functional, once it is predicted to gain under 4 meV more in the first or 8 meV in the second, and that gain is counted. One that runs out of steps may have up to 50 meV left. The size correction (after Kumagai and Oba) uses a static permittivity of 13 to 25 by axis.", "The search stops at a charge of +3, though the defect has more electrons to lose. So a level may be missing where the Fermi level is low.", "Each charge's spin was chosen at a k-point that splits degenerate levels, and in PBEsol unless another came close there, so a higher one may be the true one. Only its likeliest places were calculated, so a lower one may have been missed. Only the nearest neighbours are listed, so longer bonds may be left out.", "The remaining notes are on the crystal's structure and ground state.", "The gap in r²SCAN is typically 20 to 30% too narrow, by our tests."], "caution": "Some of these results are doubtful; see the notes after them.", "structure": {"cell": {"a": 4.048, "b": 10.643, "c": 10.646}, "sites": [["Zr", "4c", 0, 0.1909, 0.25], ["Zr", "8f", 0, 0.1434, 0.5577], ["O", "4c", 0, 0.753, 0.25], ["O", "8f", 0, 0.0436, 0.1156], ["N", "8f", 0, 0.2987, 0.0789]], "relaxed_in": "r²SCAN", "starting_structure": "a calculated one from the Materials Project"}, "values": {"host_band_gap_eV": 4.08, "stable_charges": [3, 1, 0, -1, -3], "further_charges_may_be_stable": true, "transition_levels": [{"charges": "+3/+1", "above_valence_band_eV": 1.39, "below_conduction_band_eV": 2.69}, {"charges": "+1/0", "above_valence_band_eV": 1.58, "below_conduction_band_eV": 2.5}, {"charges": "0/-1", "above_valence_band_eV": 1.98, "below_conduction_band_eV": 2.1}, {"charges": "-1/-3", "above_valence_band_eV": 3.21, "below_conduction_band_eV": 0.87}]}, "ground_state": {"method": "r²SCAN", "program": "our DFT code", "energy_above_hull_meV_per_atom": 7, "magnetic_order": "none"}, "notes_on_the_results": {"notes": ["VASP then ran HSE06 on seven of the defect's structures and on the perfect cell, with the atoms held. Those are the states that were stable in r²SCAN or might become so, and the hybrid hasn't tested any other charge. The valence-band top is the perfect cell's highest level, moved by r²SCAN's step from its k-point to the true top, and the gap of 4.1 eV is HSE06's by our DFT code.", "As the Fermi level rises through the gap, the defect's charge goes from +3 to +1, then 0, then −1, then −3. (+3/+1) lies 1.39 eV above the valence-band top and 2.69 eV below the conduction-band bottom. It takes more than one electron at once, but there the charge +2 lies 0.08 eV higher, so near that a negative U isn't shown. (+1/0) lies 1.58 eV above the valence-band top and 2.50 eV below the conduction-band bottom. (0/−1) lies 1.98 eV above the valence-band top and 2.10 eV below the conduction-band bottom. (−1/−3) lies 3.21 eV above the valence-band top and 0.87 eV below the conduction-band bottom. It takes more than one electron at once (negative U), and there the charge −2 lies 0.81 eV higher.", "Counting from the valence-band top, the study from r²SCAN's energies, in the same gap, has (+3/+1) at 1.37 eV; (+1/0) at 1.59 eV; (0/−1) at 1.98 eV; (−1/−3) at 3.04 eV.", "At a charge of −3, it has 2 Zr at 1.96 Å. At a charge of −1, it has 1 N at 1.41 Å. At a charge of 0, with one unpaired electron and 54% of the atoms' spin on one N, it has 1 N at 1.33 Å. At a charge of +1, with two unpaired electrons and 74% of the atoms' spin on two N, it has 1 N at 1.27 Å. At a charge of +3, it has 1 N at 1.13 Å, and one N atom has moved 1.3 Å towards it.", "At a charge of +3, HSE06 leaves a force of 1.9 eV/Å, net of any in the perfect cell, on an atom, so that state might gain up to some tenths of an eV by relaxing.", "HSE06 often makes so wide a gap too narrow, by a few tenths of an eV or, in the widest, by over 2 eV, so levels may lie further from one edge or both than is given, and one just inside the true gap may be missed.", "Another form of this crystal is 4 meV per atom lower, so this one may be unstable to a distortion that this supercell can't hold."], "on_the_method": {"known_error": "This sort of defect wasn't checked systematically, but donors' levels deeper than 0.1 eV were 0.3 eV from measured ones on average, and anion vacancies' 0.5 eV."}}, "run_times": {"this_property": ["Our DFT code, r²SCAN single point (16 atoms, 48 k-points): 5 s on 4 vCPUs (AMD EPYC 9R45).", "Our DFT code, HSE06 single point with band energies (16 atoms, 24 k-points, bands at 2 k-points): 43 s on 16 vCPUs (Intel Xeon).", "Our DFT code, r²SCAN single point with band energies (16 atoms, 96 k-points, bands at 4 k-points): 10 s on 4 vCPUs (AMD EPYC 9R45).", "Our DFT code, r²SCAN DFPT Γ-point phonons, permittivity and Born charges with their ground state (16 atoms, 48 k-points, further k-points of its own for the field's response): 45 s on 16 vCPUs (AMD EPYC).", "pydefect, finite-size charge corrections, 45 runs: 2 to 5 s each on 4 vCPUs, summing to 2.1 min.", "Its runs, timed or not, include those on the perfect crystal, and the semilocal search for the defect's structures."]}}